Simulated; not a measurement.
{"formula": "Cs2BaPbF6", "space_group": "Fm-3m", "property": "relaxed structure and formation energy", "method": {"name": "r²SCAN", "program": "dft", "known_error": "On oxides and halides in our tests, it missed measured formation enthalpies by 0.07 eV per atom and volumes by 1% on average. Its competing phases and elements may have used any of our builds. Put on one zero, their energies agreed within 0.13 meV per atom in nine of ten, but about one magnetic run in fifty ended in another state."}, "notes": ["A learned potential took the relaxation's first steps, and DFT finished it. No distortion of lower symmetry was looked for, except any that an order of spins or orbitals brings, so the crystal may be unstable against one.", "The values with spin–orbit coupling rest on a further run, with no atom moved. All the others leave it out. In our tests on four compounds of Pb, formation energies lay 0.12 eV per atom below measured enthalpies on average without the coupling, and 0.03 below with it.", "The hull is built from a list of measured and predicted phases of these elements, in the same method. Most of those were relaxed by a learned potential and then loosely by DFT, which in a few left the potential's cell as it was.", "Without spin–orbit coupling, which lowers free atoms of Tl, Pb, Bi and Po, the cohesive energy is too high.", "The formation energy is relative to bcc Cs, bcc Ba, fcc Pb and F₂ molecules.", "Our list of phases has no other structure of this formula, so none was compared.", "Without spin–orbit coupling, the gap in r²SCAN of a halide of Tl or Pb is typically about 10% too narrow.", "With spin–orbit coupling a gap in r²SCAN is usually too narrow, so it needn't be nearer the real one than the gap without."], "structure": {"cell": {"a": 9.891}, "sites": [["Cs", "8c", 0.25, 0.25, 0.25], ["Ba", "4a", 0, 0, 0], ["Pb", "4b", 0.5, 0.5, 0.5], ["F", "24e", 0.2555, 0, 0]], "relaxed_in": "r²SCAN", "before_relaxation": {"source": "a calculated one from the Alexandria database", "space_group": "Fm-3m", "cell": {"a": 10.035}, "sites": [["Cs", "8c", 0.25, 0.25, 0.25], ["Ba", "4a", 0, 0, 0], ["Pb", "4b", 0.5, 0.5, 0.5], ["F", "24e", 0.2557, 0, 0]]}}, "values": {"formation_energy_eV_per_atom": -3.125, "energy_above_hull_meV_per_atom": 56, "cohesive_energy_eV_per_atom": 4.27, "band_gap_eV": 4.97, "gap_is_direct": false, "least_direct_gap_eV": 5.28, "density_g_per_cm3": 4.97, "volume_Å3_per_atom": 24.19, "magnetic_order": "none", "formation_energy_with_spin_orbit_eV_per_atom": -3.088, "band_gap_with_spin_orbit_eV": 4.64, "least_direct_gap_with_spin_orbit_eV": 4.69, "dimensions_of_bonding": 3, "is_polar": false, "nearest_neighbours_Å": {"Pb–F": 2.42, "Ba–F": 2.53, "Cs–F": 3.5}, "neighbours": {"Cs": "12 F at 3.50 Å [CsF₁₂ cuboctahedron]", "Ba": "6 F at 2.53 Å [BaF₆ octahedron]", "Pb": "6 F at 2.42 Å [PbF₆ octahedron]", "F": "1 Pb at 2.42 Å, 1 Ba at 2.53 Å and 4 Cs at 3.50 Å"}, "lowest_mixture_of_other_formulas": [{"formula": "CsPbF3", "space_group": "Pnma", "share_of_atoms": 0.5, "formation_energy_eV_per_atom": -2.709, "structure_is_by_analogy": true}, {"formula": "BaF2", "space_group": "Fm-3m", "share_of_atoms": 0.3, "formation_energy_eV_per_atom": -4.183, "structure_is_from": "the Materials Project"}, {"formula": "CsF", "space_group": "Fm-3m", "share_of_atoms": 0.2, "formation_energy_eV_per_atom": -2.856, "structure_is_from": "the Materials Project"}], "energy_above_that_mixture_meV_per_atom": 56}, "notes_on_the_results": {"notes": ["Through its 6 F, Ba shares corners with 6 Pb. Through its 6 F, Pb shares corners with 6 Ba. That count leaves out Cs.", "The CsPbF₃ in the mixture lies 12 meV per atom below a measured form, which is in space group Pm-3m (COD 1525673).", "No moments survive from a start with parallel spins.", "The band gap is indirect, from L to a point near k = (0.44, 0, 0). The least direct gap lies at a point near k = (0.44, 0, 0). Here k is in the reciprocal axes of the conventional cell."]}, "run_times": {"relaxation_and_ground_state": ["The learned potential PET-MAD, first guess at the structure, which DFT may not use (10 atoms): 11 s on 4 vCPUs (Intel Xeon).", "r²SCAN single point, 3 runs (10 atoms): from 5 s (3×3×3 k-mesh) to 13 s (4×4×4 k-mesh, spin-polarised) on 4 vCPUs (Intel Xeon), summing to 28 s.", "r²SCAN relaxation (10 atoms, 4×4×4 k-mesh, 3 steps): 12 s on 4 vCPUs (Intel Xeon).", "r²SCAN single point with band energies, 3 runs (10 atoms, 4×4×4 k-mesh): from 9 s (bands at 6 k-points) to 12 s (bands at 21 k-points) on 4 vCPUs (Intel Xeon), summing to 32 s.", "r²SCAN+SOC single point with band energies (10 atoms, 3×3×3 k-mesh, bands at 9 k-points): 12 s on 4 vCPUs (Intel Xeon).", "r²SCAN+SOC single point with band energies (10 atoms, 3×3×3 k-mesh, with a search for the band edges over many further k-points): 7 s on 16 vCPUs (Intel Xeon).", "Together these used 8.2 vCPU-minutes."]}}